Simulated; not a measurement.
{"formula": "Cr4Zn2CN", "space_group": "P-3m1", "property": "relaxed structure and formation energy", "method": {"name": "r²SCAN", "program": "dft", "known_error": "On magnetic metals in our tests, it missed measured formation enthalpies by 0.08 eV per atom and volumes by 2% on average. Its competing phases and elements may have used any of our builds. Put on one zero, their energies agreed within 0.13 meV per atom in nine of ten, but about one magnetic run in fifty ended in another state."}, "notes": ["A learned potential took the relaxation's first steps, and DFT finished it. No distortion of lower symmetry was looked for, except any that an order of spins or orbitals brings, so the crystal may be unstable against one.", "The hull is built from a list of measured and predicted phases of these elements, in the same method. Most of those were relaxed by a learned potential and then loosely by DFT, which in a few left the potential's cell as it was.", "In our tests the cohesive energies of 22 transition metals missed by 0.4 eV per atom on average, and a compound carries its elements' errors in proportion.", "The states at the Fermi level are averaged over about 0.1 eV.", "A label such as Cr1 counts that element's sites, in the structure's order.", "Our list of phases has no other structure of this formula, so none was compared.", "r²SCAN can give a metal moments that are too large, or that the real one lacks, and can choose the wrong order.", "r²SCAN puts the magnetic metals Cr, Fe and Co too low in energy beside many of their compounds, so this crystal's energy above the hull may be too high."], "caution": "Some of these results are doubtful; see the notes after them.", "values": {"formation_energy_eV_per_atom": -0.168, "energy_above_hull_meV_per_atom": 92, "cohesive_energy_eV_per_atom": 3.83, "band_gap_eV": 0.0, "states_at_fermi_level_per_eV_per_atom": 0.48, "unenhanced_sommerfeld_coefficient_mJ_per_K2_per_mol_of_atoms": 1.12, "density_g_per_cm3": 6.58, "volume_Å3_per_atom": 11.5, "magnetic_order": "antiferromagnetic", "kind_of_order_is_decided_in_this_method": false, "net_moment_μB_per_formula_unit": 0.0, "dimensions_of_bonding": 3, "is_polar": false, "nearest_neighbours_Å": {"Cr–C": 1.97, "Cr–N": 2.02, "Cr–Zn": 2.7}, "neighbours": {"Cr1": "3 C at 1.97 Å, 3 Zn at 2.70 Å and 9 Cr (3 at 2.73 and 6 at 2.84 Å)", "Cr2": "3 N at 2.02 Å, 3 Zn at 2.73 Å and 9 Cr (6 at 2.84 and 3 at 2.88 Å)", "Zn": "6 Cr (3 at 2.70 and 3 at 2.73 Å) and 6 Zn at 2.84 Å [anticuboctahedron]", "C": "6 Cr at 1.97 Å [CCr₆ octahedron]", "N": "6 Cr at 2.02 Å [NCr₆ octahedron]"}, "lowest_mixture_of_other_formulas": [{"formula": "CrZn2", "space_group": "P6_3/mmc", "share_of_atoms": 0.375, "formation_energy_eV_per_atom": -0.114, "structure_is_by_analogy": true}, {"formula": "Cr3C2", "space_group": "Pnma", "share_of_atoms": 0.312, "formation_energy_eV_per_atom": -0.004, "structure_is_from": "the Materials Project"}, {"formula": "CrN", "space_group": "Fm-3m", "share_of_atoms": 0.25, "formation_energy_eV_per_atom": -0.862, "structure_is_from": "the Materials Project"}, {"formula": "Cr", "share_of_atoms": 0.062}], "energy_above_that_mixture_meV_per_atom": 92}, "structure": {"cell": {"a": 2.838, "c": 13.189}, "sites": [["Cr", "2d", "1/3", "2/3", 0.0829], ["Cr", "2d", "1/3", "2/3", 0.4104], ["Zn", "2d", "1/3", "2/3", 0.7548], ["C", "1a", 0, 0, 0], ["N", "1b", 0, 0, 0.5]], "relaxed_in": "r²SCAN", "before_relaxation": {"source": "a calculated one from the Open Quantum Materials Database", "space_group": "P-3m1", "cell": {"a": 2.825, "c": 12.79}, "sites": [["Cr", "2d", "1/3", "2/3", 0.0831], ["Cr", "2d", "1/3", "2/3", 0.4178], ["Zn", "2d", "1/3", "2/3", 0.7497], ["C", "1a", 0, 0, 0], ["N", "1b", 0, 0, 0.5]]}}, "notes_on_the_results": {"notes": ["Through its 3 C, Cr1 shares edges with 3 Cr, and corners with 9 Cr (Cr–C–Cr 92 to 180°). Through its 3 N, Cr2 shares edges with 3 Cr, and corners with 9 Cr (Cr–N–Cr 89 to 180°). That count leaves out Zn.", "The formation energy is relative to antiferromagnetic bcc Cr, hcp Zn, graphite and N₂ molecules.", "The magnetic order is undecided, since the lowest states are too close to rank with confidence.", "In its magnetic order, a distortion strains the crystal by up to 0.5% and shifts atoms by up to 0.07 Å, which is averaged out in the structure that is given. Before that averaging, Cr2 has 3 N (2 at 1.99 and 1 at 2.07 Å)."]}, "run_times": {"relaxation_and_ground_state": ["The learned potential PET-OMat, first guess at the structure, which DFT may not use (8 atoms): 12 s on 4 vCPUs (AMD EPYC).", "r²SCAN single point, 28 runs: from 9 s (8 atoms, 432 k-points, light settings) to 42 s (8 atoms, 972 k-points, spin-polarised) on 4 vCPUs (Intel Xeon), summing to 11 min.", "r²SCAN single point, 20 runs (16 atoms, spin-polarised): from 7 s (216 k-points, light settings) to 37 s (288 k-points, light settings) on 16 vCPUs, summing to 5.2 min.", "r²SCAN relaxation, 7 runs (spin-polarised): from 9 s (8 atoms, 441 k-points, 7 steps) to 49 s (16 atoms, 216 k-points, 16 steps) on 16 vCPUs, summing to 3.0 min.", "r²SCAN single point with band energies (16 atoms, 480 k-points, bands at 362 k-points, spin-polarised): 64 s on 16 vCPUs (Intel Xeon).", "Together these used 3.2 vCPU-hours."]}}